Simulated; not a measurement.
{"series": "Core levels of the products of the adsorption of fluorinating gases on bare Al(111)", "what_changes": "the gas", "about": "These values are gathered from the members' own records, and the series may have further members that aren't given here. A pair of members is compared in the methods that have both. The methods disagree on it if two put it in opposite orders, each by more than any stated margin, and it's otherwise too close to tell if one is within that margin. Signs are counted likewise. A percentage is null where the mean size is within the margin. Agreement between methods doesn't show that they're right.", "quantities": [{"quantity": "F 1s binding energy from the Fermi level, in eV", "methods_and_checks": ["Plane-wave PAW DFT in VASP 6.6.1, as the difference of total energies with and without a core hole, corrected on a surface for the hole's periodic images. Each functional takes the same structure, which r²SCAN+rVV10 in our DFT code relaxed, mostly from a learned potential's proposal. Each element's binding energies are tied to one measured line, so the functionals' agreement on their size shows little, and it's their changes between members that test them. The runs have a frozen core, and on our test molecules r²SCAN's 2p shifts of Al, Si, P and S were on average 6 to 7% larger than all-electron PySCF's, by up to 0.6 eV, and some metals' were off by as large a share or more. A small shift whose initial- and final-state parts nearly cancel can be off by a larger one. A member with unlike atoms of an element gives the sort that its note names. Unless the quantity names an element, that atom can be of another element from one member to the next, as the one that binds comes first. Outside metals each face has its own zero, its vacuum level, so a change of binding energy between faces includes that of their potentials, and spectra wouldn't show it as it stands. Members can differ in their site and coverage, and their own records have the known errors."], "members": [{"member": "F2", "note": "1s of F, bonded to Al of the surface; its sort is unchecked against measurements", "r²SCAN": 683.79, "RPBE": 683.77, "PBEsol": 683.89}, {"member": "NF3", "note": "1s of F, bonded to 2 Al of the surface; its sort is unchecked against measurements", "r²SCAN": 686.03, "RPBE": 685.88, "PBEsol": 686.01}, {"member": "SF6", "note": "1s of F, bonded to Al of the surface; its sort is unchecked against measurements", "r²SCAN": 683.87, "RPBE": 683.84, "PBEsol": 683.98}, {"member": "ClF3", "note": "1s of F, bonded to 2 Al of the surface; its sort is unchecked against measurements", "r²SCAN": 685.6, "RPBE": 685.47, "PBEsol": 685.61}, {"member": "XeF2", "note": "1s of F, bonded to Al of the surface; its sort is unchecked against measurements", "r²SCAN": 683.82, "RPBE": 683.79, "PBEsol": 683.91}], "agreement": {"margin": 0.1, "all methods": {"on_each_member's_sign": {"agree": 5, "disagree": 0}, "on_each_pair's_order": {"agree": 7, "disagree": 0, "too_close_to_tell": 3}}, "RPBE against r²SCAN": {"on_each_member's_sign": {"agree": 5, "disagree": 0}, "on_each_pair's_order": {"agree": 7, "disagree": 0, "too_close_to_tell": 3}, "mean_difference": -0.072, "mean_absolute_difference_as_percent_of_the_mean_size": 0.0, "mean_absolute_difference_in_changes_between_members_as_percent_of_their_mean_size": 5.8}, "PBEsol against r²SCAN": {"on_each_member's_sign": {"agree": 5, "disagree": 0}, "on_each_pair's_order": {"agree": 7, "disagree": 0, "too_close_to_tell": 3}, "mean_difference": 0.058, "mean_absolute_difference_as_percent_of_the_mean_size": 0.0, "mean_absolute_difference_in_changes_between_members_as_percent_of_their_mean_size": 5.6}}}, {"quantity": "shift of the named atom's line from the free molecule's, in eV", "methods_and_checks": ["Plane-wave PAW DFT in VASP 6.6.1, as the difference of total energies with and without a core hole, corrected on a surface for the hole's periodic images. Each functional takes the same structure, which r²SCAN+rVV10 in our DFT code relaxed, mostly from a learned potential's proposal. Each element's binding energies are tied to one measured line, so the functionals' agreement on their size shows little, and it's their changes between members that test them. The runs have a frozen core, and on our test molecules r²SCAN's 2p shifts of Al, Si, P and S were on average 6 to 7% larger than all-electron PySCF's, by up to 0.6 eV, and some metals' were off by as large a share or more. A small shift whose initial- and final-state parts nearly cancel can be off by a larger one. A member with unlike atoms of an element gives the sort that its note names. Unless the quantity names an element, that atom can be of another element from one member to the next, as the one that binds comes first. Outside metals each face has its own zero, its vacuum level, so a change of binding energy between faces includes that of their potentials, and spectra wouldn't show it as it stands. Members can differ in their site and coverage, and their own records have the known errors."], "members": [{"member": "F2", "note": "1s of F, bonded to Al of the surface; counted from free F2's F bonded to F; its sort is unchecked against measurements", "r²SCAN": -8.89, "RPBE": -8.93, "PBEsol": -8.85}, {"member": "NF3", "note": "1s of F, bonded to 2 Al of the surface; counted from free NF3's F bonded to N; its sort is unchecked against measurements", "r²SCAN": -4.7, "RPBE": -4.75, "PBEsol": -4.67}, {"member": "SF6", "note": "1s of F, bonded to Al of the surface; counted from free SF6's F bonded to S; its sort is unchecked against measurements", "r²SCAN": -6.94, "RPBE": -6.79, "PBEsol": -6.72}, {"member": "ClF3", "note": "2p3/2 of Cl, bonded to 2 Al of the surface; counted from free ClF3's Cl bonded to 3 F; its sort is unchecked against measurements", "r²SCAN": -9.41, "RPBE": -9.26, "PBEsol": -9.17}, {"member": "XeF2", "note": "1s of F, bonded to Al of the surface; counted from free XeF2's F bonded to Xe; its sort is unchecked against measurements", "r²SCAN": -3.46, "RPBE": -3.52, "PBEsol": -3.45}], "agreement": {"margin": 0.1, "all methods": {"on_each_member's_sign": {"agree": 5, "disagree": 0}, "on_each_pair's_order": {"agree": 10, "disagree": 0}}, "RPBE against r²SCAN": {"on_each_member's_sign": {"agree": 5, "disagree": 0}, "on_each_pair's_order": {"agree": 10, "disagree": 0}, "mean_difference": 0.03, "mean_absolute_difference_as_percent_of_the_mean_size": 1.3, "mean_absolute_difference_in_changes_between_members_as_percent_of_their_mean_size": 3.9}, "PBEsol against r²SCAN": {"on_each_member's_sign": {"agree": 5, "disagree": 0}, "on_each_pair's_order": {"agree": 10, "disagree": 0}, "mean_difference": 0.108, "mean_absolute_difference_as_percent_of_the_mean_size": 1.6, "mean_absolute_difference_in_changes_between_members_as_percent_of_their_mean_size": 4.0}}}, {"quantity": "shift from the substrate's own line, of a surface atom that the species has changed, in eV", "methods_and_checks": ["Plane-wave PAW DFT in VASP 6.6.1, as the difference of total energies with and without a core hole, corrected on a surface for the hole's periodic images. Each functional takes the same structure, which r²SCAN+rVV10 in our DFT code relaxed, mostly from a learned potential's proposal. Each element's binding energies are tied to one measured line, so the functionals' agreement on their size shows little, and it's their changes between members that test them. The runs have a frozen core, and on our test molecules r²SCAN's 2p shifts of Al, Si, P and S were on average 6 to 7% larger than all-electron PySCF's, by up to 0.6 eV, and some metals' were off by as large a share or more. A small shift whose initial- and final-state parts nearly cancel can be off by a larger one. A member with unlike atoms of an element gives the sort that its note names. Unless the quantity names an element, that atom can be of another element from one member to the next, as the one that binds comes first. Outside metals each face has its own zero, its vacuum level, so a change of binding energy between faces includes that of their potentials, and spectra wouldn't show it as it stands. Members can differ in their site and coverage, and their own records have the known errors."], "members": [{"member": "F2", "note": "2p3/2 of surface Al bonded to 6 Al, and to F of the species; its sort is unchecked against measurements", "r²SCAN": 0.26, "RPBE": 0.29, "PBEsol": 0.27}, {"member": "NF3", "note": "2p3/2 of surface Al bonded to 2 Al, and to 2 F and N of the species; its sort is unchecked against measurements", "r²SCAN": 1.11, "RPBE": 1.09, "PBEsol": 1.03}, {"member": "SF6", "note": "2p3/2 of surface Al bonded to 6 Al, and to F of the species; its sort is unchecked against measurements", "r²SCAN": 0.25, "RPBE": 0.28, "PBEsol": 0.27}, {"member": "ClF3", "note": "2p3/2 of surface Al bonded to 2 Al, and to 3 F and Cl of the species; its sort is unchecked against measurements", "r²SCAN": 1.85, "RPBE": 1.78, "PBEsol": 1.69}, {"member": "XeF2", "note": "2p3/2 of surface Al bonded to 6 Al, and to F of the species; its sort is unchecked against measurements", "r²SCAN": 0.29, "RPBE": 0.32, "PBEsol": 0.3}], "agreement": {"margin": 0.1, "all methods": {"on_each_member's_sign": {"agree": 5, "disagree": 0}, "on_each_pair's_order": {"agree": 7, "disagree": 0, "too_close_to_tell": 3}}, "RPBE against r²SCAN": {"on_each_member's_sign": {"agree": 5, "disagree": 0}, "on_each_pair's_order": {"agree": 7, "disagree": 0, "too_close_to_tell": 3}, "mean_difference": 0.0, "mean_absolute_difference_as_percent_of_the_mean_size": 4.8, "mean_absolute_difference_in_changes_between_members_as_percent_of_their_mean_size": 6.2}, "PBEsol against r²SCAN": {"on_each_member's_sign": {"agree": 5, "disagree": 0}, "on_each_pair's_order": {"agree": 7, "disagree": 0, "too_close_to_tell": 3}, "mean_difference": -0.04, "mean_absolute_difference_as_percent_of_the_mean_size": 7.4, "mean_absolute_difference_in_changes_between_members_as_percent_of_their_mean_size": 11.1}}}]}